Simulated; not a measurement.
{"formula": "Zr2Cu2Si3", "space_group": "Cmcm", "property": "orbital make-up of the electronic states", "method": {"name": "r²SCAN, with Löwdin's projections of the states", "program": "our DFT code", "known_error": "In our tests on 61 crystals, our DFT code and VASP agreed within 0.05 eV on a centre and 1 point on a share nine times in ten, but another choice of orbitals often changes a share by 10 to 60% of itself, and typically moves a centre by 0.1 eV, or by 0.3 for an early metal's d and 0.7 for a metal's p."}, "notes": ["Our DFT code projects the states on free atoms' orbitals, made orthogonal by Löwdin's method, and our own script averages over energy, so counts and shares are approximate.", "A shell's centre is the mean energy of the middle 80% of its filled states, over all its element's atoms, and its marks are the means around their 10% and 90% points. Its count includes its share of the bonds, so a formally empty shell has one too.", "Energies are from the Fermi level, and states are counted down to −12 eV, or −17 for Zr 4d and Si 3p. A shell may have gaps between its marks, so its centre is a mean and needn't be a level. Weight in a distant band can pull a mark far out, and the centre too.", "Densities of states are of both spins, and are converged to about 5%, except beside narrow peaks and in dips. Those at the Fermi level are averaged over about 0.1 eV, so beside a steep edge they take in its tail.", "The rest of the states lies in shells that aren't named, such as most elements' outer s, or in no orbital, as between the atoms. Most metals' empty p shells aren't projected on, so their neighbours' counts and shares take in part of that weight."], "values": {"filled_shells": {"Zr 4d": {"electrons_per_atom": 3.3, "centre_eV": -2.86, "lower_mark_eV": -7.4, "upper_mark_eV": -0.4}, "Cu 3d": {"electrons_per_atom": 9.7, "centre_eV": -4.32, "lower_mark_eV": -5.5, "upper_mark_eV": -2.9}, "Si 3p": {"electrons_per_atom": 3.1, "centre_eV": -4.37, "lower_mark_eV": -7.8, "upper_mark_eV": -1.7}}, "states_at_the_fermi_level_per_eV_per_atom": 0.3, "mean_states_per_eV_per_atom_in_ranges_from_the_fermi_level": {"−1.5 to 0 eV": 0.29, "−0.3 to 0 eV": 0.32, "0 to 0.3 eV": 0.32, "0 to 1.5 eV": 0.41}, "shares_at_the_fermi_level_percent": {"Zr 4d": 68, "Si 3p": 15, "Cu 3d": 6, "the rest": 11}, "states_at_the_fermi_level_per_eV_per_atom_of_its_element": {"Zr 4d": 0.72, "Cu 3d": 0.067, "Si 3p": 0.1}}, "structure": {"cell": {"a": 3.854, "b": 16.925, "c": 6.527}, "sites": [["Zr", "4c", 0, 0.0501, 0.25], ["Zr", "4c", 0, 0.8475, 0.25], ["Cu", "8f", 0, 0.3106, 0.5607], ["Si", "4c", 0, 0.2229, 0.25], ["Si", "8f", 0, 0.4375, 0.068]], "relaxed_in": "r²SCAN", "starting_structure": "a calculated one from the Alexandria database"}, "ground_state": {"method": "r²SCAN", "program": "our DFT code", "energy_above_hull_meV_per_atom": 46, "magnetic_order": "none"}, "notes_on_the_results": {"notes": ["Within 1.5 eV of the Fermi level the density of states, per eV and atom and averaged over about 0.1 eV, is highest (0.50) at +1.15 eV. Within 1.5 eV of the Fermi level it is lowest (0.18) at −1.15 eV."]}, "run_times": {"this_property": ["Our DFT code, r²SCAN single point with density of states (14 atoms, 600 k-points, 3,240-point k-mesh for the density of states): 64 s on 16 vCPUs (AMD EPYC)."]}}